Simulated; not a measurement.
{"material": "amorphous SiO₂/largely crystalline HfO₂ with an oxide layer of P, at 3.6×10¹⁴ cations/cm²", "family": "thinner and thicker dipole layers between amorphous silica and largely crystalline hafnia", "design": {"dopant": "P", "codopant": null, "share": 50, "cations": 4}, "added_cations_1e14_per_cm2": {"P": 3.63}, "method": "Learned potentials made this structure. NEP89 quenched the two films, and PET-MAD relaxed them, and then, with every mass set to 25 u, melted the middle of the stack at 5000 K, held it at 3200 K for 4.5 ps, cooled it to 1400 K in 9 ps and then to 100 K, and relaxed it. r²SCAN at 500 eV (PAW, Γ point, dipole correction) then relaxed it for up to 12 steps, towards 0.12 eV/Å. Atoms tagged 0 stayed where the potentials put them, and those tagged 2 moved as one body. The undoped stacks' and crystalline oxides' values were calculated beforehand in the DFT code, with the same PAW files. A threshold shift is the vacuum step of a blank, which is the same stack with a layer of HfO₂, less this stack's. In trials with P alone, at eight cations a cell, no chain of bonds joined the silica to the hafnia in 3 of 16 cells. The shift of such a cell is that of two separate faces with the oxide between them, and not of a bonded gate stack. The blank's layer has as many cations as this one. What HSE06 adds to the blank is taken from a blank with eight. No cell was tested for whether bonds still join the silica to the hafnia.", "check_against_measurements": "At this dose the method failed its check. With La, Al and Y, mean shifts from the blank were 0.165 V off, where predicting no shift gives 0.166, though the three came out in the measured order. From the stack with no layer, which wasn't the check's zero, they were 0.05 V off. The measured values were interpolated or scaled from other doses, and the other elements and quantities are unchecked at this one. No measured shift was compared for P.", "limits": "There is no silicon channel, gate metal or fixed charge, and the layer was put at the interface by hand. The potentials have no explicit long-range electrostatics. PET-MAD's energies favour large dipoles more than r²SCAN's do, so it probably exaggerates differences between layers. The slab's free faces can set its gap. The melt's height is fixed by an assumed volume for each oxide, which the added thickness mostly repeats.", "note": "This is one small glass. Its step scatters from glass to glass by 0.6 to 1.2 V, depending on the layer, so only the mean of many is a prediction. A state's shares are as the DFT code divides it among the atoms, and another division would give other shares.", "zero_of_the_shifts": "The blank only adds HfO₂ to HfO₂, which should shift nothing, yet its vacuum step lies 0.21 ± 0.05 V from that of the stack with no layer, for an unknown cause. So the zero of these shifts is unsure by about that much, and those from the blank were mostly more negative than the measured ones.", "threshold_shift_of_all_cells_V": {"mean": -0.43, "standard_error": 0.091, "cells": 123, "mean_from_the_stack_with_no_layer": -0.207}, "r2SCAN": {"vacuum_step_hafnia_less_silica_eV": -0.886, "slab_gap_eV": 4.246, "highest_filled_state_shares": {"O": 0.95, "Si": 0.0, "Hf": 0.05, "P": 0.0}, "lowest_empty_state_shares": {"O": 0.43, "Si": 0.0, "Hf": 0.57, "P": 0.0}, "threshold_shift_V": -0.233, "largest_force_left_eV_per_angstrom": 0.053, "dopants": {"P": {"effective_coordination_number": 3.92, "oxygen_bond_angstrom": 1.535, "share_of_its_oxygens_on_Si": 0.2, "share_of_its_oxygens_on_Hf": 0.73}}, "Si_O_Si_bridges": 46, "oxygens_on_one_Si": 4, "O_O_bonds": 0}, "HSE06_on_that_structure": {"vacuum_step_hafnia_less_silica_eV": -0.972, "slab_gap_eV": 5.317}, "structure_from_the_learned_potentials": {"cell_angstrom": [10.5, 10.5, 28.0], "elements": "O O O O Si O O Si O O O Si O O Si O O Si O O O O O O O O O O Si O Si O Si O O Si O Si O O O O Si O Si O O Si O O Si Si Si O O Si O O O O O Si Si O Si Si O Si Si Si O O O O O O O O O O O Hf Hf O Hf Hf O O O O O O O O O O O O O Hf O Hf O Hf O O O Hf O O O O Hf O O O O O Hf O Hf O Hf Hf Hf Hf Hf Hf Hf Hf O O O Hf Hf O O Hf O O O Hf O Hf O P P O O O O O O O O P P O", "tags": "10111101010011110011001101001001100010001001010101010111000000010100100111211111222121211122212122222212121112221111221211211111212212222222111211111111111111", "positions_angstrom": [[1.024, 2.008, 9.592], [8.316, 8.392, 5.213], [2.833, 4.859, 11.72], [2.102, 0.175, 11.891], [10.064, 2.44, 10.169], [7.868, 4.507, 11.642], [6.318, 6.711, 5.034], [3.424, 1.07, 11.637], [1.421, 1.264, 5.288], [6.227, 0.836, 10.098], [6.534, 1.057, 5.713], [5.37, 5.598, 5.726], [4.547, 9.283, 10.052], [4.191, 5.048, 9.374], [8.824, 10.079, 10.916], [9.229, 1.071, 10.416], [9.181, 1.003, 5.354], [1.27, 0.757, 8.585], [6.722, 6.663, 15.224], [6.739, 2.271, 12.414], [0.269, 9.429, 5.489], [5.67, 9.144, 5.521], [6.642, 4.473, 13.959], [3.261, 7.434, 8.845], [2.613, 5.385, 7.329], [5.349, 4.371, 11.626], [7.86, 4.992, 7.89], [8.038, 2.604, 7.071], [4.24, 5.3, 10.964], [3.978, 0.631, 5.489], [2.709, 4.539, 5.945], [9.532, 5.713, 10.182], [3.602, 8.009, 10.323], [3.137, 3.019, 6.242], [5.168, 0.045, 7.786], [8.206, 8.943, 8.113], [1.258, 9.908, 9.454], [0.126, 0.5, 5.872], [1.202, 4.577, 5.353], [2.591, 0.856, 7.658], [3.035, 2.489, 12.331], [9.595, 8.329, 7.534], [6.825, 8.054, 5.796], [4.43, 6.892, 11.174], [2.78, 1.459, 6.157], [3.714, 1.187, 10.024], [8.992, 4.563, 5.551], [9.455, 4.823, 11.6], [10.44, 6.802, 5.56], [4.834, 0.539, 12.292], [10.389, 5.257, 6.033], [1.263, 9.558, 11.043], [3.793, 6.082, 8.17], [7.597, 10.295, 11.995], [9.264, 3.379, 9.164], [6.362, 0.842, 11.737], [3.939, 5.173, 5.057], [8.042, 10.459, 7.548], [7.034, 8.044, 7.424], [0.086, 0.824, 7.484], [4.993, 6.322, 7.126], [9.786, 8.22, 5.919], [7.77, 4.099, 6.541], [8.283, 9.089, 9.726], [9.235, 4.966, 8.76], [4.899, 0.222, 9.374], [6.305, 4.276, 5.882], [5.329, 0.082, 6.163], [6.648, 3.875, 12.419], [7.97, 1.132, 6.436], [10.423, 5.112, 7.668], [2.21, 8.245, 11.13], [3.556, 5.38, 17.846], [9.584, 3.428, 19.408], [5.733, 7.052, 22.912], [9.02, 7.401, 19.253], [4.354, 3.412, 19.376], [7.193, 10.054, 18.608], [5.644, 8.157, 17.137], [5.938, 8.988, 14.939], [8.496, 1.801, 21.149], [1.776, 8.798, 22.538], [4.362, 0.049, 21.439], [6.782, 3.408, 18.81], [9.61, 3.551, 21.438], [8.392, 4.307, 18.053], [5.774, 5.296, 20.956], [1.9, 0.549, 18.72], [10.12, 5.332, 17.706], [10.261, 3.394, 11.466], [8.175, 7.047, 22.964], [2.923, 0.048, 22.962], [3.247, 5.299, 21.15], [9.712, 2.869, 15.01], [0.482, 7.051, 22.91], [3.528, 2.777, 16.608], [5.733, 3.548, 22.913], [0.526, 8.797, 20.953], [2.924, 3.548, 22.966], [1.775, 5.298, 22.538], [8.175, 0.048, 22.962], [7.028, 8.798, 22.539], [4.542, 0.56, 19.186], [1.776, 1.796, 22.538], [0.336, 9.068, 17.181], [0.524, 5.299, 20.952], [1.655, 3.222, 18.749], [1.034, 9.256, 18.943], [5.142, 7.041, 19.412], [3.246, 1.8, 21.149], [8.498, 8.798, 21.149], [8.495, 5.3, 21.148], [9.826, 7.41, 17.23], [1.606, 4.958, 16.198], [1.334, 7.21, 18.676], [9.921, 0.02, 19.349], [8.174, 3.55, 22.966], [5.774, 1.79, 20.956], [7.054, 7.987, 18.889], [0.523, 1.79, 20.954], [5.381, 5.152, 18.814], [8.09, 8.351, 17.011], [7.026, 1.797, 22.54], [7.072, 10.03, 16.42], [3.28, 2.017, 18.395], [1.536, 5.274, 18.358], [0.127, 1.808, 18.73], [10.425, 4.893, 14.828], [4.361, 3.55, 21.442], [6.342, 1.361, 18.892], [2.924, 7.048, 22.963], [5.774, 8.796, 20.956], [6.063, 1.135, 16.942], [9.612, 0.05, 21.437], [7.027, 5.298, 22.54], [3.246, 8.799, 21.149], [0.483, 3.55, 22.908], [4.362, 7.05, 21.439], [5.734, 0.05, 22.912], [0.483, 0.049, 22.91], [4.258, 6.917, 15.366], [3.553, 4.609, 15.941], [10.09, 6.693, 15.409], [9.612, 7.049, 21.437], [7.165, 5.936, 18.218], [5.494, 7.704, 15.672], [2.764, 3.882, 12.947], [9.862, 5.477, 12.988], [8.173, 4.736, 15.894], [0.364, 1.372, 16.669], [10.214, 9.437, 11.532], [8.644, 0.588, 15.583], [5.697, 4.628, 16.289], [1.452, 3.976, 13.648], [8.814, 2.336, 17.337], [6.8, 5.11, 15.354], [9.526, 1.767, 16.039], [3.883, 4.212, 13.925]]}, "structure_after_r2SCAN": {"cell_angstrom": [10.5, 10.5, 28.0], "elements": "O O O O Si O O Si O O O Si O O Si O O Si O O O O O O O O O O Si O Si O Si O O Si O Si O O O O Si O Si O O Si O O Si Si Si O O Si O O O O O Si Si O Si Si O Si Si Si O O O O O O O O O O O Hf Hf O Hf Hf O O O O O O O O O O O O O Hf O Hf O Hf O O O Hf O O O O Hf O O O O O Hf O Hf O Hf Hf Hf Hf Hf Hf Hf Hf O O O Hf Hf O O Hf O O O Hf O Hf O P P O O O O O O O O P P O", "tags": "10111101010011110011001101001001100010001001010101010111000000010100100111211111222121211122212122222212121112221111221211211111212212222222111211111111111111", "positions_angstrom": [[1.038, 2.01, 9.582], [8.316, 8.392, 5.213], [2.87, 4.794, 11.578], [2.131, 0.166, 11.884], [10.081, 2.442, 10.162], [7.916, 4.46, 11.555], [6.318, 6.711, 5.034], [3.459, 1.05, 11.64], [1.421, 1.264, 5.288], [6.252, 0.796, 10.087], [6.534, 1.057, 5.713], [5.37, 5.598, 5.726], [4.559, 9.261, 10.044], [4.263, 5.034, 9.321], [8.856, 10.072, 10.918], [9.254, 1.068, 10.424], [9.181, 1.003, 5.354], [1.27, 0.757, 8.585], [6.913, 6.674, 15.033], [6.769, 2.24, 12.373], [0.269, 9.429, 5.489], [5.67, 9.144, 5.521], [6.734, 4.435, 13.885], [3.252, 7.419, 8.855], [2.613, 5.385, 7.329], [5.408, 4.354, 11.571], [7.86, 4.992, 7.89], [8.038, 2.604, 7.071], [4.299, 5.274, 10.907], [3.978, 0.631, 5.489], [2.709, 4.539, 5.945], [9.563, 5.721, 10.164], [3.615, 7.99, 10.329], [3.137, 3.019, 6.242], [5.168, 0.045, 7.786], [8.206, 8.943, 8.113], [1.274, 9.91, 9.456], [0.126, 0.5, 5.872], [1.202, 4.577, 5.353], [2.591, 0.856, 7.658], [3.097, 2.466, 12.337], [9.595, 8.329, 7.534], [6.825, 8.054, 5.796], [4.456, 6.866, 11.154], [2.78, 1.459, 6.157], [3.741, 1.177, 10.026], [8.992, 4.563, 5.551], [9.494, 4.823, 11.58], [10.44, 6.802, 5.56], [4.867, 0.501, 12.286], [10.389, 5.257, 6.033], [1.287, 9.549, 11.047], [3.793, 6.082, 8.17], [7.626, 10.268, 11.994], [9.279, 3.374, 9.15], [6.388, 0.804, 11.723], [3.939, 5.173, 5.057], [8.042, 10.459, 7.548], [7.034, 8.044, 7.424], [0.086, 0.824, 7.484], [4.993, 6.322, 7.126], [9.786, 8.22, 5.919], [7.77, 4.099, 6.541], [8.307, 9.09, 9.721], [9.235, 4.966, 8.76], [4.911, 0.204, 9.375], [6.305, 4.276, 5.882], [5.329, 0.082, 6.163], [6.708, 3.843, 12.349], [7.97, 1.132, 6.436], [10.423, 5.112, 7.668], [2.228, 8.232, 11.135], [3.755, 5.384, 17.741], [9.92, 3.469, 19.205], [6.039, 7.044, 22.719], [9.284, 7.384, 19.056], [4.658, 3.382, 19.172], [7.444, 10.058, 18.41], [5.892, 8.174, 16.96], [6.096, 8.993, 14.747], [8.802, 1.793, 20.956], [2.082, 8.79, 22.345], [4.668, 0.041, 21.246], [7.07, 3.42, 18.666], [9.916, 3.543, 21.246], [8.658, 4.308, 17.897], [6.08, 5.287, 20.763], [2.192, 0.546, 18.471], [10.349, 5.333, 17.403], [10.306, 3.401, 11.442], [8.481, 7.039, 22.771], [3.229, 0.04, 22.77], [3.553, 5.291, 20.958], [9.857, 2.86, 14.862], [0.788, 7.042, 22.717], [3.801, 2.811, 16.404], [6.039, 3.54, 22.721], [0.831, 8.789, 20.76], [3.23, 3.54, 22.773], [2.081, 5.29, 22.345], [8.48, 0.04, 22.769], [7.334, 8.789, 22.346], [4.826, 0.554, 19.017], [2.082, 1.788, 22.345], [0.61, 9.107, 17.002], [0.83, 5.291, 20.759], [1.951, 3.195, 18.544], [1.338, 9.261, 18.747], [5.404, 7.034, 19.218], [3.552, 1.792, 20.957], [8.804, 8.79, 20.956], [8.801, 5.292, 20.955], [10.089, 7.461, 17.035], [1.84, 4.952, 16.05], [1.549, 7.197, 18.472], [10.222, 0.016, 19.161], [8.48, 3.542, 22.773], [6.08, 1.782, 20.763], [7.322, 7.979, 18.709], [0.829, 1.782, 20.761], [5.642, 5.151, 18.621], [8.337, 8.363, 16.816], [7.332, 1.789, 22.347], [7.256, 10.022, 16.251], [3.574, 2.009, 18.172], [1.739, 5.253, 18.205], [0.414, 1.8, 18.526], [10.573, 4.948, 14.791], [4.667, 3.542, 21.249], [6.616, 1.372, 18.712], [3.23, 7.04, 22.771], [6.08, 8.788, 20.763], [6.278, 1.15, 16.771], [9.918, 0.041, 21.244], [7.332, 5.29, 22.347], [3.552, 8.79, 20.956], [0.789, 3.542, 22.715], [4.668, 7.042, 21.246], [6.04, 0.042, 22.719], [0.788, 0.041, 22.717], [4.461, 6.912, 15.243], [3.772, 4.666, 15.818], [10.394, 6.805, 15.209], [9.918, 7.041, 21.244], [7.437, 5.941, 18.047], [5.698, 7.715, 15.502], [2.807, 3.892, 12.856], [9.858, 5.48, 12.968], [8.386, 4.775, 15.721], [0.579, 1.361, 16.468], [10.24, 9.426, 11.531], [8.841, 0.566, 15.434], [5.928, 4.682, 16.223], [1.487, 4.007, 13.524], [9.037, 2.31, 17.201], [6.994, 5.131, 15.229], [9.722, 1.75, 15.876], [3.928, 4.302, 13.792]]}, "run_times": ["melt and quench of 2 cells with the learned potential PET-MAD, 64 runs (158 atoms): 2,179 to 6,415 s each on 4 vCPUs (AMD EPYC, Intel Xeon).", "r²SCAN relaxation, 128 runs (158 atoms): 103 to 735 s each on 16 vCPUs (AMD EPYC, Intel Xeon).", "HSE06 single point, 4 runs (158 atoms): 361 to 470 s each on 16 vCPUs (AMD EPYC)."]}